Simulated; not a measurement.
{"material": "amorphous Al₀.₈Hf₀.₂O₁.₆ on monolayer WSe₂", "family": "amorphous insulators on monolayer channels", "design": {"channel": "WSe2", "host": "Al", "guest": "Hf", "share": 0.2, "nitrogen": 0}, "what": "one cell of amorphous Al₀.₈Hf₀.₂O₁.₆", "formula": "Al36Hf9O72", "method": "Quenched from the melt with the learned potential PET-MAD, which also gave the vibrations, and relaxed with its cell in r²SCAN (our DFT code). The gap with vibrations is from one snapshot, so its difference from the gap at rest is noisy. A gap is at Γ. It passes over one filled level for every 20 anions, and up to as many empty ones that are spread over fewer than ten atoms. Our DFT code is version 0.2.0, and VASP is version 6.6.1, in our patched build r10. PET-MAD gives forces in two ways, as the gradient of its energy and by a quicker direct prediction, which needn't agree with it. This cell was quenched with the gradient, and the glasses in the method's own check against measurements with the direct forces. The optical permittivity is from r²SCAN in VASP.", "check_against_measurements": {"summary": "This method failed its check, against 20 barriers for holes by photoemission on MoS₂ and WS₂ of one or more layers. A change of insulator was 1.31 eV off (root mean square), where 0.5 was allowed and predicting no change gives 1.28. The values were 1.0 eV off, and the worst, one each of TiO₂ and ZnO, 2.5 eV. Three changes of channel on silica were 0.95 eV off, against 0.57. Six conduction edges by internal photoemission were from 0.4 eV too low to 1.4 eV too high. These figures are from before hydrogen was tethered to the anions in the melt. The channel's gap, which the barrier for electrons subtracts, is unchecked, as are the density, the permittivity and the bonds.", "properties": {}}, "caveats": ["By our own rule, a cell is partly crystallised if its cations' strongest Bragg peak is over half a perfect crystal's. Glassy ones have 0.15 to 0.4 of it, and some lie between.", "The hybrid's gaps of these glasses can miss those of real films by about 2 eV either way. Silica's is 9.9 eV against a measured 8.9 (Afanas'ev and Stesmans, 2000)."], "quench_ps": 14.1, "partly_crystallised": false, "density_g_cm3": 4.701, "optical_permittivity_zz": 3.098, "gap_ev": {"r2scan": 4.688, "hse06": 5.767, "dielectric_dependent_pbe0": 7.237, "dielectric_dependent_pbe0_with_vibrations": 6.97}, "cations": {"Al": {"anions_around": 4.556, "median_bond_angstrom": 1.814}, "Hf": {"anions_around": 6.222, "median_bond_angstrom": 2.079}}, "largest_force_left_ev_angstrom": 0.052, "structure_from_learned_potential": {"lattice_angstrom": [[11.007, 0.0, 0.0], [0.0, 11.007, 0.0], [0.0, 0.0, 11.007]], "sites_fractional": [["O", 0.7373, 0.2651, 0.1047], ["Al", 0.1372, 0.1356, 0.4836], ["O", 0.6422, 0.8276, 0.433], ["O", 0.0067, 0.2909, 0.1536], ["Al", 0.7395, 0.9686, 0.6882], ["O", 0.9209, 0.4301, 0.4507], ["Hf", 0.8371, 0.7378, 0.044], ["Hf", 0.9856, 0.52, 0.8153], ["Al", 0.7292, 0.157, 0.2293], ["O", 0.5601, 0.1839, 0.2171], ["O", 0.1659, 0.5278, 0.5098], ["Al", 0.0028, 0.4883, 0.1423], ["O", 0.3309, 0.5338, 0.2928], ["Al", 0.8898, 0.2225, 0.0657], ["O", 0.1054, 0.2227, 0.3467], ["O", 0.0352, 0.7229, 0.8111], ["Al", 0.3913, 0.2462, 0.6157], ["Al", 0.1621, 0.2181, 0.1852], ["O", 0.7829, 0.808, 0.6988], ["Hf", 0.4292, 0.9785, 0.8147], ["O", 0.2948, 0.0452, 0.9304], ["O", 0.7293, 0.8256, 0.1664], ["O", 0.179, 0.2605, 0.8762], ["O", 0.5004, 0.8709, 0.2395], ["O", 0.5474, 0.7151, 0.6221], ["Al", 0.0051, 0.5532, 0.5072], ["O", 0.4277, 0.704, 0.1063], ["O", 0.3145, 0.125, 0.189], ["Al", 0.9643, 0.3293, 0.3167], ["O", 0.0907, 0.9836, 0.8247], ["O", 0.3617, 0.9154, 0.6555], ["Al", 0.1414, 0.3021, 0.7234], ["O", 0.443, 0.1511, 0.7441], ["O", 0.9638, 0.8743, 0.0091], ["O", 0.3652, 0.8069, 0.4571], ["O", 0.527, 0.2664, 0.5233], ["O", 0.6711, 0.5293, 0.562], ["Al", 0.7407, 0.5265, 0.2548], ["Al", 0.3899, 0.7585, 0.6117], ["O", 0.0172, 0.8658, 0.6127], ["O", 0.8216, 0.4146, 0.8474], ["Hf", 0.5551, 0.8311, 0.0619], ["Al", 0.7648, 0.4141, 0.4909], ["Al", 0.9872, 0.9919, 0.1218], ["O", 0.7656, 0.6506, 0.3602], ["Al", 0.3459, 0.4533, 0.1471], ["Al", 0.8286, 0.0638, 0.4309], ["Hf", 0.3994, 0.7222, 0.294], ["O", 0.6009, 0.9274, 0.7604], ["O", 0.0366, 0.6843, 0.4165], ["O", 0.2121, 0.7165, 0.2644], ["O", 0.3667, 0.3037, 0.3489], ["Al", 0.7613, 0.8078, 0.3238], ["O", 0.4655, 0.2245, 0.9878], ["O", 0.4517, 0.0396, 0.4045], ["Al", 0.1084, 0.7606, 0.152], ["Al", 0.3343, 0.9806, 0.5022], ["O", 0.9917, 0.3611, 0.711], ["O", 0.7011, 0.0287, 0.3211], ["O", 0.4296, 0.7937, 0.892], ["O", 0.5047, 0.9917, 0.0082], ["Al", 0.2711, 0.5092, 0.6363], ["Al", 0.3314, 0.6919, 0.9746], ["O", 0.3047, 0.5324, 0.0022], ["Al", 0.5714, 0.95, 0.3611], ["Al", 0.423, 0.1654, 0.3041], ["O", 0.1904, 0.7758, 0.0073], ["O", 0.839, 0.2099, 0.3459], ["O", 0.1711, 0.4765, 0.7905], ["O", 0.1001, 0.1584, 0.6538], ["Hf", 0.8526, 0.2493, 0.7677], ["O", 0.9805, 0.0607, 0.4975], ["Hf", 0.0433, 0.8672, 0.4228], ["O", 0.4917, 0.3824, 0.7328], ["Al", 0.5393, 0.5218, 0.6657], ["Al", 0.0829, 0.8414, 0.9003], ["O", 0.6808, 0.7765, 0.9367], ["O", 0.531, 0.6206, 0.3631], ["O", 0.0498, 0.8907, 0.2281], ["O", 0.8678, 0.0548, 0.7292], ["O", 0.4994, 0.4199, 0.1734], ["Al", 0.1775, 0.5756, 0.3512], ["O", 0.6673, 0.2009, 0.7714], ["Al", 0.5732, 0.299, 0.0926], ["Al", 0.6348, 0.6702, 0.4786], ["O", 0.2391, 0.3407, 0.1012], ["Al", 0.5316, 0.2711, 0.8409], ["O", 0.9368, 0.6006, 0.6425], ["Al", 0.1434, 0.109, 0.9188], ["O", 0.4208, 0.5057, 0.5475], ["O", 0.603, 0.3776, 0.9495], ["O", 0.8589, 0.0794, 0.1401], ["O", 0.8691, 0.8999, 0.3919], ["Al", 0.1966, 0.4114, 0.9505], ["O", 0.1867, 0.9776, 0.4387], ["O", 0.2674, 0.3448, 0.6368], ["Al", 0.3898, 0.1001, 0.0493], ["O", 0.3093, 0.6538, 0.6932], ["O", 0.7078, 0.0569, 0.555], ["O", 0.7742, 0.2931, 0.5912], ["O", 0.985, 0.658, 0.1321], ["Hf", 0.6995, 0.5213, 0.9304], ["O", 0.6057, 0.5989, 0.7985], ["O", 0.1043, 0.0924, 0.0765], ["Al", 0.6334, 0.761, 0.7718], ["O", 0.87, 0.4457, 0.2192], ["O", 0.7164, 0.5888, 0.105], ["Al", 0.0147, 0.0215, 0.6721], ["O", 0.8559, 0.6255, 0.905], ["O", 0.2982, 0.138, 0.5356], ["O", 0.0917, 0.4708, 0.2731], ["Al", 0.9352, 0.7534, 0.6895], ["O", 0.9369, 0.196, 0.9182], ["Hf", 0.4829, 0.4298, 0.3883], ["Al", 0.646, 0.2012, 0.6063], ["O", 0.6717, 0.4166, 0.3554], ["O", 0.0482, 0.4716, 0.9876]]}, "structure_after_r2scan": {"lattice_angstrom": [[11.089, 0.059, 0.068], [0.059, 11.024, 0.027], [0.068, 0.027, 10.778]], "sites_fractional": [["O", 0.7391, 0.2631, 0.0999], ["Al", 0.1356, 0.1332, 0.4839], ["O", 0.6433, 0.8276, 0.4368], ["O", 0.0071, 0.2905, 0.1531], ["Al", 0.7395, 0.9667, 0.6887], ["O", 0.9192, 0.4292, 0.451], ["Hf", 0.8392, 0.7437, 0.0378], ["Hf", 0.9839, 0.5176, 0.816], ["Al", 0.7308, 0.1556, 0.2274], ["O", 0.562, 0.184, 0.2205], ["O", 0.1657, 0.5339, 0.5145], ["Al", 0.0035, 0.4944, 0.1435], ["O", 0.3318, 0.5337, 0.2933], ["Al", 0.894, 0.2228, 0.0623], ["O", 0.1036, 0.224, 0.3487], ["O", 0.0319, 0.7197, 0.8114], ["Al", 0.3881, 0.2434, 0.608], ["Al", 0.1616, 0.2191, 0.186], ["O", 0.7777, 0.8065, 0.6972], ["Hf", 0.4287, 0.9841, 0.8126], ["O", 0.2908, 0.051, 0.925], ["O", 0.7331, 0.8249, 0.1679], ["O", 0.1806, 0.2634, 0.8736], ["O", 0.5018, 0.8678, 0.2414], ["O", 0.5429, 0.7144, 0.6262], ["Al", 0.0039, 0.5521, 0.5051], ["O", 0.4265, 0.7053, 0.0995], ["O", 0.3143, 0.1256, 0.1936], ["Al", 0.9609, 0.327, 0.3164], ["O", 0.0926, 0.9827, 0.8199], ["O", 0.3563, 0.9126, 0.6592], ["Al", 0.14, 0.304, 0.7188], ["O", 0.4486, 0.1537, 0.7374], ["O", 0.9684, 0.8754, 0.0055], ["O", 0.361, 0.8019, 0.4604], ["O", 0.5284, 0.2701, 0.5235], ["O", 0.6667, 0.529, 0.5664], ["Al", 0.7414, 0.5295, 0.256], ["Al", 0.3863, 0.7552, 0.6187], ["O", 0.0121, 0.8628, 0.6144], ["O", 0.8288, 0.4046, 0.8638], ["Hf", 0.5552, 0.8308, 0.0612], ["Al", 0.7636, 0.4167, 0.4938], ["Al", 0.9908, 0.9925, 0.1196], ["O", 0.7665, 0.6495, 0.3656], ["Al", 0.3471, 0.4522, 0.1458], ["Al", 0.8289, 0.0624, 0.4302], ["Hf", 0.3993, 0.7207, 0.2919], ["O", 0.5993, 0.9329, 0.7581], ["O", 0.0344, 0.6838, 0.4135], ["O", 0.2134, 0.7162, 0.2616], ["O", 0.3682, 0.3042, 0.3545], ["Al", 0.7643, 0.8062, 0.3271], ["O", 0.465, 0.223, 0.989], ["O", 0.4528, 0.0359, 0.4073], ["Al", 0.1118, 0.7604, 0.1463], ["Al", 0.3316, 0.9756, 0.5021], ["O", 0.9898, 0.3619, 0.7072], ["O", 0.7028, 0.0268, 0.3199], ["O", 0.446, 0.7912, 0.8817], ["O", 0.4959, 0.9895, 0.0092], ["Al", 0.2716, 0.5089, 0.6414], ["Al", 0.3385, 0.6881, 0.9584], ["O", 0.3089, 0.5302, 0.9971], ["Al", 0.574, 0.949, 0.361], ["Al", 0.4234, 0.1652, 0.3081], ["O", 0.1964, 0.774, 0.9982], ["O", 0.8385, 0.2085, 0.3452], ["O", 0.169, 0.4756, 0.7853], ["O", 0.095, 0.1593, 0.6537], ["Hf", 0.8545, 0.2474, 0.7671], ["O", 0.9797, 0.0585, 0.4967], ["Hf", 0.0433, 0.8648, 0.4218], ["O", 0.4846, 0.39, 0.7386], ["Al", 0.5341, 0.5276, 0.6725], ["Al", 0.0872, 0.8396, 0.8933], ["O", 0.6864, 0.7884, 0.9353], ["O", 0.5328, 0.621, 0.3609], ["O", 0.0536, 0.8903, 0.2257], ["O", 0.8655, 0.0518, 0.7326], ["O", 0.499, 0.4184, 0.1752], ["Al", 0.1792, 0.5767, 0.3512], ["O", 0.6681, 0.2058, 0.7771], ["Al", 0.5734, 0.2967, 0.0933], ["Al", 0.6325, 0.6702, 0.481], ["O", 0.2409, 0.3408, 0.1017], ["Al", 0.5292, 0.2752, 0.8413], ["O", 0.9317, 0.599, 0.6418], ["Al", 0.134, 0.1139, 0.9144], ["O", 0.4183, 0.5132, 0.5491], ["O", 0.5999, 0.3788, 0.9503], ["O", 0.8622, 0.0791, 0.1372], ["O", 0.8703, 0.8986, 0.3929], ["Al", 0.1995, 0.4119, 0.9484], ["O", 0.1849, 0.9744, 0.4402], ["O", 0.2671, 0.3439, 0.6305], ["Al", 0.3828, 0.1014, 0.0477], ["O", 0.3154, 0.6497, 0.7139], ["O", 0.7089, 0.0597, 0.5561], ["O", 0.7734, 0.2932, 0.5928], ["O", 0.9865, 0.6617, 0.1293], ["Hf", 0.7013, 0.5173, 0.9362], ["O", 0.6066, 0.6003, 0.8066], ["O", 0.1077, 0.0929, 0.0786], ["Al", 0.6229, 0.7646, 0.7774], ["O", 0.87, 0.4487, 0.216], ["O", 0.713, 0.5938, 0.1065], ["Al", 0.0119, 0.0193, 0.6712], ["O", 0.8516, 0.6235, 0.9016], ["O", 0.2958, 0.1337, 0.5343], ["O", 0.0923, 0.4736, 0.2741], ["Al", 0.9283, 0.7508, 0.691], ["O", 0.9533, 0.1888, 0.9145], ["Hf", 0.4847, 0.4298, 0.3892], ["Al", 0.6447, 0.202, 0.6098], ["O", 0.6733, 0.4177, 0.3557], ["O", 0.0525, 0.4736, 0.9882]]}, "run_times": ["r²SCAN and HSE06 on the channel in our DFT code, 2 runs (3 to 12 atoms): 24 to 45 s each on 16 vCPUs (AMD EPYC, Intel Xeon).", "melt and quench of the film with PET-MAD, 16 runs (155 atoms): 2,540 to 5,944 s each on 4 vCPUs (AMD EPYC).", "relaxation of the sheet on the film with PET-MAD and D3, 16 runs (191 atoms): 163 to 2,633 s each on 4 vCPUs (AMD EPYC, Intel Xeon).", "r²SCAN+rVV10 relaxation of the stack in our DFT code, 16 runs (191 atoms): 76 to 162 s each on 16 vCPUs (AMD EPYC, Intel Xeon).", "melt, quench and vibrations of the glass with PET-MAD, on its energy's gradient, 6 runs (117 atoms): 4,605 to 6,360 s each on 4 vCPUs (AMD EPYC).", "r²SCAN relaxation of the glass in our DFT code, 6 runs (117 atoms): 74 to 332 s each on 16 vCPUs (AMD EPYC).", "levels of the glass in our DFT code, once with HSE06 and twice with dielectric-dependent PBE0, 6 runs (117 atoms): 200 to 386 s each on 16 vCPUs (AMD EPYC)."]}